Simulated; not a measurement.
{"formula": "CuIn2PuO8", "space_group": "P-1", "property": "Bader charges", "method": {"name": "r²SCAN+U (U = 3 eV on Cu), with Bader's analysis of the density", "program": "our DFT code", "known_error": "In our tests on over 100 crystals, our DFT code's and VASP's mean charges of an element differed by 0.01 e in the median, and by about 0.3 e at most, in perchlorates, where our DFT code's match a calculation with all the electrons."}, "notes": ["Sites are numbered by element in the order of the structure's list, and are given only where an element's atoms differ by 0.05 e or more.", "A Bader charge is not an oxidation state: in a salt it's usually smaller, and in an alloy it also counts how the atoms share the space.", "Our own script averages the atoms' charges, and gives any maximum of the density on a bond between two like atoms of a non-metal or metalloid to those atoms.", "The values leave out spin–orbit coupling.", "The remaining notes are on the crystal's structure and ground state.", "A partly filled 5f shell has several states in r²SCAN, and a calculation can end in one that is up to 0.1 eV per atom above the lowest, with another gap and another ranking of the magnetic orders.", "r²SCAN puts the filled 5f levels of plutonium too high and the empty ones too low, so the real gap may be much wider than r²SCAN's, as it was by 1.5 to 2 eV in our tests of three dioxides.", "r²SCAN+U can choose the wrong magnetic order, or give one to a crystal that really has none."], "caution": "The crystal's structure or ground state is in some doubt; see the notes after the results.", "values": {"mean_charges_e": {"Cu": 1.33, "In": 2.02, "Pu": 2.81, "O": -1.02}, "charges_of_unlike_sites_e": {"O1": -1.04, "O2": -0.89, "O3": -1.12, "O4": -1.05}, "mean_basin_volumes_Å3": {"Cu": 9.6, "In": 12.0, "Pu": 13.0, "O": 13.2}}, "structure": {"cell": {"a": 4.812, "b": 4.846, "c": 6.618, "alpha": 84.51, "beta": 84.18, "gamma": 85.11}, "sites": [["Cu", "1a", 0, 0, 0], ["In", "2i", 0.4611, 0.4613, 0.769], ["Pu", "1b", 0, 0, 0.5], ["O", "2i", 0.1691, 0.1553, 0.7602], ["O", "2i", 0.2194, 0.1991, 0.3073], ["O", "2i", 0.2812, 0.7067, 0.0024], ["O", "2i", 0.2956, 0.6851, 0.501]], "relaxed_in": "r²SCAN+U (U = 3 eV on Cu)", "starting_structure": "a calculated one from the Alexandria database"}, "ground_state": {"method": "r²SCAN+U", "program": "our DFT code", "energy_above_hull_meV_per_atom": 104, "magnetic_order": "antiferromagnetic"}, "notes_on_the_results": {"notes": ["The remaining notes are on the crystal's structure and ground state.", "The ground state's moments on plutonium are the spins alone, without the orbital moments that spin–orbit coupling brings. The real moments on plutonium, and their order, may be quite different, or they may vanish."]}, "run_times": {"this_property": ["Our DFT code, r²SCAN+U single point with Bader charges (24 atoms, 128 k-points, spin-polarised): 1.7 min on 16 vCPUs (Intel Xeon)."]}}